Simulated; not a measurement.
{"formula": "Rb2NiAuBr6", "space_group": "I4/mmm", "property": "relaxed structure and formation energy", "method": {"name": "r²SCAN+U+rVV10 (U = 2.4 eV on Ni)", "program": "dft", "known_error": "On oxides and halides with a U in our tests, it missed measured formation enthalpies by 0.03 eV per atom and volumes by 2% on average. Its competing phases and elements may have used any of our builds. Put on one zero, their energies agreed within 0.13 meV per atom in nine of ten, but about one magnetic run in fifty ended in another state."}, "notes": ["A learned potential took the relaxation's first steps, and DFT finished it. No distortion of lower symmetry was looked for, except any that an order of spins or orbitals brings, so the crystal may be unstable against one.", "The values with spin–orbit coupling rest on a further run, with no atom moved and the spins started along c. All the others leave it out.", "The hull is built from a list of measured and predicted phases of these elements, in the same method. Most of those were relaxed by a learned potential and then loosely by DFT, which in a few left the potential's cell as it was.", "The energies of the metals with a U, and of O₂, F₂ and Cl₂, each have a shift that is fitted to measured formation enthalpies.", "A label such as Br1 counts that element's sites, in the structure's order.", "The formation energy is relative to bcc Rb, Ni's fitted energy, fcc Au and solid Br₂.", "Our list of phases has no other structure of this formula, so none was compared.", "Its gap is called direct or indirect in the zone of the magnetic cell, which is twice as large as the crystal's primitive cell and folds its bands.", "In our tests on five chlorides and bromides, the gap in r²SCAN with a U was up to 1.5 eV too narrow.", "r²SCAN+U+rVV10 can choose the wrong magnetic order, or give one to a crystal that really has none."], "caution": "Some of these results are doubtful; see the notes after them.", "structure": {"cell": {"a": 7.332, "c": 10.984}, "sites": [["Rb", "4d", 0, 0.5, 0.25], ["Ni", "2a", 0, 0, 0], ["Au", "2b", 0, 0, 0.5], ["Br", "4e", 0, 0, 0.2195], ["Br", "8h", 0.2528, 0.2528, 0]], "relaxed_in": "r²SCAN+U+rVV10 (U = 2.4 eV on Ni)", "before_relaxation": {"source": "a calculated one from the Open Quantum Materials Database", "space_group": "I4/mmm", "cell": {"a": 7.392, "c": 11.229}, "sites": [["Rb", "4d", 0, 0.5, 0.25], ["Ni", "2a", 0, 0, 0], ["Au", "2b", 0, 0, 0.5], ["Br", "4e", 0, 0, 0.213], ["Br", "8h", 0.2502, 0.2502, 0]]}}, "values": {"formation_energy_eV_per_atom": -1.015, "energy_above_hull_meV_per_atom": 74, "band_gap_eV": 0.45, "gap_is_direct": false, "least_direct_gap_eV": 0.46, "density_g_per_cm3": 5.1, "volume_Å3_per_atom": 29.52, "magnetic_order": "antiferromagnetic", "kind_of_order_is_decided_in_this_method": true, "net_moment_μB_per_formula_unit": 0.0, "formation_energy_with_spin_orbit_eV_per_atom": -1.009, "band_gap_with_spin_orbit_eV": 0.44, "dimensions_of_bonding": 3, "is_polar": false, "nearest_neighbours_Å": {"Ni–Br": 2.41, "Au–Br": 2.56, "Rb–Br": 3.68}, "neighbours": {"Rb": "12 Br (4 at 3.68 and 8 at 3.78 Å) [RbBr₁₂ cuboctahedron]", "Ni": "6 Br (2 at 2.41 and 4 at 2.62 Å) [NiBr₆ octahedron]", "Au": "6 Br (4 at 2.56 and 2 at 3.08 Å) [AuBr₄ square]", "Br1": "1 Ni at 2.41 Å, 1 Au at 3.08 Å (Ni–Br–Au 180°) and 4 Rb at 3.68 Å", "Br2": "1 Au at 2.56 Å, 1 Ni at 2.62 Å (Au–Br–Ni 180°) and 4 Rb at 3.78 Å"}, "lowest_mixture_of_other_formulas": [{"formula": "RbAuBr3", "space_group": "C2/m", "share_of_atoms": 0.5, "formation_energy_eV_per_atom": -0.961, "structure_is_from": "the Materials Project"}, {"formula": "RbNiBr3", "space_group": "P6_3/mmc", "share_of_atoms": 0.5, "formation_energy_eV_per_atom": -1.217, "structure_is_from": "the Materials Project"}], "energy_above_that_mixture_meV_per_atom": 74}, "notes_on_the_results": {"notes": ["Through its 6 Br, Ni shares corners with 6 Au. Through its 6 Br, Au shares corners with 6 Ni. That count leaves out Rb.", "Occupations of the d shells' natural orbitals, out of 1 for each spin, with U = 2.4 eV on Ni: Ni, majority 1.00 × 3, 0.99, 0.97 and minority 1.00 × 3, 0.29, 0.20.", "The electrons with a U may settle in several states, and this is the lowest that a search found in this cell."]}, "run_times": {"relaxation_and_ground_state": ["The learned potential PET-OMat, first guess at the structure, which DFT may not use (10 atoms): 10 s on 4 vCPUs (Intel Xeon).", "r²SCAN+U+rVV10 single point, 9 runs: from 9 s (10 atoms, 75 k-points, light settings) to 26 s (10 atoms, 128 k-points, spin-polarised) on 4 vCPUs (Intel Xeon), summing to 2.6 min.", "r²SCAN+U+rVV10 single point, 5 runs (spin-polarised): from 11 s (20 atoms, 64 k-points) to 22 s (40 atoms, 16 k-points, light settings) on 16 vCPUs (Intel Xeon), summing to 89 s.", "r²SCAN+U+rVV10 search for the lowest filling of the orbitals, 2 runs (spin-polarised, light settings): 40 s (20 atoms, 4 k-points) and 47 s (10 atoms, 2×2×2 k-mesh) on 4 vCPUs (Intel Xeon).", "r²SCAN+U+rVV10 relaxation (10 atoms, 75 k-points, spin-polarised, 6 steps): 38 s on 16 vCPUs (Intel Xeon).", "r²SCAN+U+rVV10 single point with band energies, 3 runs (20 atoms, spin-polarised): from 13 s (36 k-points, bands at 12 k-points) to 35 s (64 k-points, bands at 43 k-points) on 16 vCPUs (Intel Xeon), summing to 79 s.", "r²SCAN+U+rVV10+SOC single point with band energies (20 atoms, 36 k-points, bands at 12 k-points): 42 s on 16 vCPUs (Intel Xeon).", "Together these used 83 vCPU-minutes."]}}